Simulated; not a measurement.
{"step": "CH3CH* + O* → CH2CH* + OH*", "face": "Rh(100)", "about": "Part of a network of reactions for the thermal atomic layer deposition of Rh on itself. The slab was cut from the crystal at rev-vdW-DF2's lattice (a = 3.811 Å), and is 7.6 Å thick, with its lowest 60% of atoms held. In rev-vdW-DF2 its surface energy is 14% above that of the lowest face that was tried, (111). In rev-vdW-DF2's tests of this slab with Cl, CO and an adatom, a finer k-mesh than the energies' moved an energy of adsorption by up to 0.01 eV (0.6%), a wider cell (where the site was the same) by 0.007 eV (0.4%), and more held layers by 0.02 eV (1.1%), where the percentages are of those energies' mean size.", "method": "Plane-wave PAW DFT in our DFT code. rev-vdW-DF2 made the structures and vibrations, from starts that learned potentials proposed, and r²SCAN+rVV10, optB88-vdW and RPBE are single points on those structures. optB88-vdW is close kin to rev-vdW-DF2, so their agreement shows little, and RPBE has no dispersion, so it binds large fragments too weakly. A star marks what is adsorbed. Each fragment is alone in its cell on a clean face, where a film that grows is crowded and rough. Energies are electronic, with no zero-point energy unless they say so. The slab is Rh80, with its lowest 48 atoms held, in a cell of 1.16 nm² by 25 Å, with a dipole correction. Its k-mesh is 2×2 shifted for structures and 3×3 for energies, which are extrapolated from a Gaussian smearing of 0.2 eV. Each energy had a search for lower electronic states. rev-vdW-DF2's also tested for a magnet, and the other methods have spin only where it found one. Wavenumbers are with the slab held still, so by the reduced mass the stretch of a bond to one of its atoms is too low, by up to about half where that atom is much the lighter. Reactants and products are each at their lowest found, and apart, from runs that aren't among those timed here. Atoms count as bonded within 1.22 times the sum of their covalent radii plus 0.1 Å, and hollows of different stacking aren't told apart.", "search": "The learned potential PET-MAD began 18 scans and 40 guesses with the bonds half made, and refined the lowest, which it also tried at 24 other places. Another learned potential climbed from 32 copies of the lowest tops. DFT tried 3 of the lowest paths, and a lower one may exist. Moves between sites and conformers are taken to be faster than the step. One calculator jumped between all these structures, which is the likely cause of any warning on its trajectory's energy.", "known_errors": ["Against 15 barriers of small molecules on Ru, Rh, Ir and NiAl, derived from measurements (three are those of functionals that match molecular beams, one of them RPBE), the mean absolute error was 0.41 eV (46% of the mean size) in rev-vdW-DF2, 0.50 (55%) in r²SCAN+rVV10, 0.35 (39%) in optB88-vdW and 0.16 (18%) in RPBE. On average rev-vdW-DF2 put the 7 from the gas 0.56 eV (77%) too low, the 5 splittings on the surface 0.29 eV (31%) too low and the 3 recombinations 0.28 eV (22%) too high. In rev-vdW-DF2, 29 differences between them of over 0.2 eV (0.87 on average) were 58% off, and 86% had the right sign. So rev-vdW-DF2 missed our pass mark (0.2 eV and 25%, with differences under 50% off and 85% right in sign). RPBE met it. Trends between faces are barely tested. No measured case had a halogen, a precursor or a large ligand, or was on Mo or a silicide.", "A random 162 steps were searched again on PET-MAD alone, about three times as hard and from another seed. In rev-vdW-DF2 its top was over 0.1 eV lower (about 14% of a typical barrier) in 24, and that much higher in 11. Only 10 of the lower ones were converged saddles that lead to the products, and those were at most 0.5 eV lower.", "As a test of the program alone, VASP made r²SCAN+rVV10 single points on the same structures for 1099 steps of smaller fragments without spin. Its barriers differed from our DFT code's by a mean 0.004 eV (0.6% of their mean size), and by at most 0.03."], "outcome": "The top is a saddle that was converged on DFT's forces, with a negative curvature along its mode. DFT relaxations from its two sides gave the structures before and after it. Those could stop at 0.05 eV/Å, so either may be a shelf and no true minimum.", "top_above_the_reactants_eV": {"rev-vdW-DF2": 1.11, "r²SCAN+rVV10": 1.25, "optB88-vdW": 1.09, "RPBE": 1.11, "range": "0.16 eV, 14% of their mean size (0.16 eV without RPBE)"}, "reaction_energy_eV": {"rev-vdW-DF2": -0.34, "r²SCAN+rVV10": -0.35, "optB88-vdW": -0.33, "RPBE": -0.25, "range": "0.10 eV, 31% of their mean size (0.02 eV without RPBE)", "signs": "agree"}, "rates": {"about": "By transition-state theory, at kT/h over the highest in free energy of the top and the two sides, with no tunnelling, diffusion or count of equivalent paths. Where two fragments meet, a constant is per site, and is to be multiplied by both coverages. The adsorbate's atoms vibrate harmonically on a rigid slab, with imaginary modes and those under 50 cm⁻¹ raised to that, which understates the entropy of what is loosely bound.", "°C": [200, 300, 400], "forward": {"rev-vdW-DF2_zero_point_change_to_the_top_eV": -0.11, "rev-vdW-DF2_prefactor_over_the_top_at_300_°C_per_s": "1.4e+12", "log10_rate_constant_per_s": {"rev-vdW-DF2": [1.5, 3.4, 4.7], "r²SCAN+rVV10": [0.0, 2.1, 3.6], "optB88-vdW": [1.7, 3.5, 4.8], "RPBE": [1.5, 3.4, 4.7], "range": [1.7, 1.4, 1.2], "range_without_RPBE": [1.7, 1.4, 1.2]}}, "backward": {"rev-vdW-DF2_zero_point_change_to_the_top_eV": -0.12, "rev-vdW-DF2_prefactor_over_the_top_at_300_°C_per_s": "1.1e+13", "log10_rate_constant_per_s": {"rev-vdW-DF2": [-1.2, 1.3, 3.1], "r²SCAN+rVV10": [-2.7, 0.1, 2.0], "optB88-vdW": [-0.8, 1.6, 3.4], "RPBE": [-0.2, 2.1, 3.8], "range": [2.5, 2.0, 1.8], "range_without_RPBE": [1.9, 1.5, 1.4]}}}, "in_rev-vdW-DF2": {"apart": {"CH3CH*": "C to 4 Rh; H to 2 Rh", "O*": "O to 4 Rh", "CH2CH*": "C to 2 Rh (×2); H to 1 Rh", "OH*": "O to 2 Rh"}, "along_the_path": {"before": {"eV_against_the_top_on_the_structures_mesh": -1.0, "parting_C3–H6_Å": 1.1, "forming_H6–O7_Å": 2.69, "bonded": "C to 4 Rh; H to 2 Rh; O to 2 Rh"}, "top": {"eV_against_the_top_on_the_structures_mesh": 0.0, "parting_C3–H6_Å": 1.33, "forming_H6–O7_Å": 1.28, "bonded": "C to 2 Rh; H to 1 Rh; O to 2 Rh"}, "after": {"eV_against_the_top_on_the_structures_mesh": -0.48, "parting_C3–H6_Å": 2.17, "forming_H6–O7_Å": 0.99, "bonded": "C to 2 Rh; H to 1 Rh; O to 2 Rh"}}, "at_the_top": {"bonds_to_the_slab_Å": {"C1–Rh(s)": [1.96, 2.1], "H2–Rh(s)": [1.89], "O7–Rh(s)": [1.98, 1.98]}, "own_bonds_Å": {"C1–H2": 1.2, "C1–C3": 1.42, "C3–H4": 1.1, "C3–H5": 1.1, "C3–H6": 1.33}, "bader_charge_e": -0.72, "bader_charges_e": {"C1": -0.26, "H2": 0.03, "C3": -0.13, "H4": 0.04, "H5": 0.05, "H6": 0.38, "O7": -0.83}, "work_function_eV": {"clean": 5.37, "with_it": 5.08}, "d_band_centre_of_the_bonded_atoms_when_clean_eV": -1.69, "largest_move_of_a_slab_atom_Å": 0.11, "wavenumbers_cm-1": "1388i 105 136 273 307 357 395 425 508 593 649 927 941 1120 1209 1253 1279 1409 2022 2969 3048", "structure_Å": "C1 0.00 0.00 1.58; H2 -0.83 -0.86 1.62; C3 0.72 0.16 2.79; H4 0.55 -0.57 3.59; H5 0.89 1.19 3.14; H6 1.92 -0.05 2.24; O7 2.94 -0.08 1.47; Rh(s) 0.08 -1.48 0.09; Rh(s) 0.04 1.26 0.07; Rh(s) 2.81 -1.49 0.09; Rh(s) 2.80 1.32 0.08"}}, "run_times": ["a search for a fragment's poses with the learned potential PET-MAD (86 atoms): 167 s on 16 vCPUs (AMD EPYC).", "a search for a step's saddles with the learned potential PET-MAD (87 atoms): 1,586 s on 16 vCPUs (Intel Xeon).", "rev-vdW-DF2 search for a saddle and its ends in our DFT code, with the learned potential PET-MAD choosing the steps (87 atoms): 6,264 s on 16 vCPUs (AMD EPYC).", "rev-vdW-DF2 relaxation of a slab in our DFT code (80 atoms): 67 s on 16 vCPUs (Intel Xeon).", "rev-vdW-DF2 single point on a slab in our DFT code, with a search for lower electronic states, 3 runs (80 to 87 atoms): 36 to 509 s each on 16 vCPUs (AMD EPYC).", "r²SCAN+rVV10 single point on a slab in our DFT code, with a search for lower electronic states, 2 runs (80 to 87 atoms): 157 to 336 s each on 16 vCPUs (AMD EPYC).", "optB88-vdW single point on a slab in our DFT code, with a search for lower electronic states, 2 runs (80 to 87 atoms): 75 to 129 s each on 16 vCPUs (AMD EPYC, Intel Xeon).", "RPBE single point on a slab in our DFT code, with a search for lower electronic states, 2 runs (80 to 87 atoms): 71 to 153 s each on 16 vCPUs (Intel Xeon).", "searches for saddles and their ends with a learned potential, and not DFT (87 atoms): 15 s on one shared H100.", "rev-vdW-DF2 force constants of an adsorbate by finite differences in our DFT code, 2 runs (87 atoms): 748 to 1,012 s each on 16 vCPUs (AMD EPYC, Intel Xeon)."]}